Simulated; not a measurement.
{"material": "amorphous Fe₅₇B₃₂Si₁₁", "nominal_atomic_percent": {"B": 32.0, "Fe": 57.0, "Si": 11.0}, "how_its_cells_were_made": "The learned potential PET-OMat-S 1.0 cooled 4 melts of about 100 atoms (starting temperature 2300 to 2400 K) at 64 to 66 K/ps, with its pressure corrected to DFT's, to 45% of their starting temperature, and then to 300 K in a few ps. VASP, in r²SCAN at one k-point, with collinear spin from a ferromagnetic start, then relaxed each glass's atoms and volume at 0 K. So fast a quench leaves more disorder than a real glass has, and the composition may really crystallise or unmix.", "cell": "Number 2 of 4. One cell's values scatter about the glass's.", "atoms_in_the_cell": {"B": 32, "Fe": 57, "Si": 11}, "structure": {"method": "A learned potential's quench, relaxed in r²SCAN by VASP.", "cubic_cell_side_angstrom": 9.915, "positions_angstrom": {"B": [[6.32, 0.4, 6.28], [8.78, 1.8, 9.24], [8.33, 8.16, 3.35], [7.29, 7.78, 9.4], [7.98, 9.87, 6.29], [3.09, 7.97, 5.74], [0.26, 6.54, 5.81], [3.23, 8.63, 7.48], [9.46, 3.51, 5.38], [2.81, 3.04, 9.33], [0.48, 8.08, 7.27], [7.84, 3.21, 6.18], [9.46, 7.3, 4.39], [7.26, 3.89, 7.77], [3.63, 5.67, 7.71], [6.23, 1.92, 0.61], [6.25, 4.74, 9.13], [3.1, 3.72, 5.12], [4.2, 8.87, 2.66], [6.18, 3.32, 4.49], [9.09, 0.17, 9.91], [4.86, 4.12, 5.28], [5.57, 0.69, 7.83], [5.56, 5.94, 5.28], [3.27, 5.98, 3.15], [2.87, 7.63, 2.81], [9.57, 9.46, 6.78], [7.88, 3.92, 4.54], [6.09, 8.09, 0.63], [5.11, 0.97, 9.5], [6.75, 6.65, 6.39], [2.09, 4.9, 3.82]], "Fe": [[3.52, 5.64, 5.54], [7.9, 4.28, 2.38], [5.45, 6.66, 9.04], [2.06, 6.9, 7.1], [4.41, 6.91, 1.47], [8.43, 5.21, 6.21], [4.52, 7.45, 4.22], [7.1, 6.12, 0.94], [7.54, 1.71, 7.51], [2.7, 8.8, 1.14], [4.12, 2.24, 0.77], [1.27, 4.6, 6.07], [5.6, 4.97, 7.16], [1.76, 4.8, 8.8], [1.72, 9.55, 6.34], [5.27, 2.23, 6.24], [0.76, 8.55, 2.93], [7.73, 3.49, 9.87], [9.36, 3.53, 7.8], [8.53, 7.68, 6.33], [5.46, 9.91, 1.42], [5.36, 5.09, 3.31], [9.0, 8.48, 8.68], [9.19, 6.59, 2.26], [6.61, 8.59, 7.55], [1.8, 8.91, 8.82], [9.16, 9.48, 4.67], [9.09, 2.36, 3.58], [3.55, 3.64, 7.17], [4.41, 9.61, 6.17], [7.08, 0.3, 9.4], [5.56, 2.79, 8.66], [5.16, 0.43, 4.0], [4.75, 7.29, 6.82], [2.83, 9.21, 4.17], [6.29, 7.95, 2.69], [1.62, 2.99, 3.86], [1.7, 6.87, 4.4], [0.33, 0.78, 8.31], [3.45, 1.09, 8.03], [0.57, 2.88, 9.82], [3.02, 1.61, 5.41], [6.39, 2.35, 2.63], [1.79, 6.3, 1.39], [9.67, 1.57, 6.04], [7.76, 6.01, 8.41], [2.99, 0.96, 2.47], [7.4, 6.27, 4.18], [7.31, 1.55, 4.92], [6.7, 8.62, 5.03], [8.33, 1.54, 1.34], [9.76, 5.06, 4.09], [8.13, 8.72, 1.22], [3.13, 4.21, 1.93], [0.57, 4.19, 2.01], [4.08, 4.7, 9.49], [4.58, 8.93, 9.09]], "Si": [[3.04, 6.96, 9.29], [4.21, 2.73, 3.52], [7.48, 0.17, 3.05], [0.8, 1.85, 1.95], [1.1, 0.77, 4.19], [9.47, 5.19, 0.18], [0.04, 6.09, 7.85], [0.39, 8.11, 0.62], [5.65, 4.07, 1.17], [2.16, 1.04, 0.13], [1.59, 2.52, 7.49]]}}, "density": {"method": "The volume that VASP's r²SCAN gave after the learned potential's quench.", "known_error": "Against 31 measured amorphous metals it was 3% high on average, and its root-mean-square error in a change was 9%.", "g_per_cm3": 6.54}}